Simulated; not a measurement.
{"formula": "HfZrSnC", "space_group": "P-3m1", "property": "plasma frequency and Fermi velocity", "method": {"name": "r²SCAN", "program": "The DFT code and BoltzTraP2 26.3.1", "known_error": "In our tests on 28 metals, its plasma frequencies missed the measured ones by 13% in the median and were mostly too high, most of all in the magnets Fe and FeSn, at 1.7 and 2.6 times the measured."}, "notes": ["BoltzTraP2 interpolated the bands from 1057 irreducible k-points. The sums over the Fermi surface are at 300 K, without spin–orbit coupling. The plasma frequency is Drude's, unscreened. All electrons are taken to have one mean free path λ, which isn't calculated. Correlations that make electrons heavier are left out."], "structure": {"cell": {"a": 3.35, "c": 14.562}, "sites": [["Hf", "2d", "1/3", "2/3", 0.0838], ["Zr", "2d", "1/3", "2/3", 0.4136], ["Sn", "2d", "1/3", "2/3", 0.7526], ["C", "1a", 0, 0, 0], ["C", "1b", 0, 0, 0.5]], "relaxed_in": "r²SCAN", "starting_structure": "a calculated one from the Open Quantum Materials Database"}, "values": {"plasma_frequency_eV": 4.87, "rms_fermi_velocity_1e5_m_per_s": 6.26, "resistivity_times_mean_free_path_1e-16_ohm_m2": 14.8, "lowest_plasma_frequency_eV": 3.2, "highest_plasma_frequency_eV": 5.52, "resistivity_times_mean_free_path_along_best_axis_1e-16_ohm_m2": 12.2, "resistivity_times_mean_free_path_along_worst_axis_1e-16_ohm_m2": 25.8}, "ground_state": {"method": "r²SCAN", "program": "dft", "energy_above_hull_meV_per_atom": 10, "magnetic_order": "none"}, "notes_on_the_results": {"notes": ["The plasma frequency is 5.52 eV in the ab plane and 3.20 along c, with a root mean square of 4.87. On their own k-mesh, these sums have 0.41 states per eV and atom at the Fermi level.", "The resistivity times λ is 12.2 × 10⁻¹⁶ Ω m² in the ab plane and 25.8 along c, with a harmonic mean of 14.8."]}, "run_times": {"this_property": ["r²SCAN single point with band energies (8 atoms, 432 k-points, bands at 88 k-points): 24 s on 4 vCPUs (Intel Xeon).", "r²SCAN single point with band energies, 6 runs (8 atoms, 432 k-points): from 7 s (bands at 320 k-points) to 16 s (bands at 1,057 k-points) on 16 vCPUs, summing to 77 s.", "BoltzTraP2, band interpolation and Boltzmann transport, 4 runs (8 atoms, 7 bands): from 9 s (423 irreducible k-points) to 13 s (1,057 irreducible k-points) on 4 vCPUs (AMD EPYC), summing to 45 s.", "Together these used 25 vCPU-minutes."]}}